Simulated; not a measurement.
{"formula": "Nb3Br8", "space_group": "R-3m", "property": "the electronic and static permittivities, Born charges and optical vibrations at Γ", "method": {"name": "the dielectric response, starting from the crystal as relaxed in RPBE", "program": "our DFT code", "run_in": "RPBE", "as_run": ["Our DFT code calculated the response to a field and the vibrations at Γ by perturbation theory in RPBE, for the relaxed crystal, in its magnetic order."], "by_quantity": ["birefringence: RPBE, of the electrons alone, at long wavelengths; in size", "refractive index: RPBE, of the electrons alone, at long wavelengths"], "in_general": "Perturbation theory gives the electronic permittivity and, except in most magnets, the Born charges. Where it can't take the ground state's functional, another stands in. Harmonic vibrations give the ions' part. Against measurements, r²SCAN's electronic permittivity was typically 5% off (HSE06's 2%), at worst 31% high or 66% low, and the top frequency 3%. Across 120 crystals, r²SCAN's static permittivity was typically 4% off below 20, and 21% above. Our DFT code gives the electrons' response and force constants. A repeat uses VASP. Our own scripts take slopes where runs give only forces or Berry phases, impose symmetry and sum rules, find the modes, and apply Gonze and Lee's formulas.", "caveats": ["In our tests r²SCAN's ε∞ was 7% above measurement in GaAs, but 29% in Cu₂O, whose band edge has d states."]}, "notes": ["Our DFT code calculated the response to a field and the vibrations at Γ by perturbation theory in RPBE, for the relaxed crystal, in its magnetic order."], "caution": "Some of these results are doubtful; see the notes after them.", "values": {"electronic_permittivity": 5.39, "static_permittivity": 7.2, "refractive_index": 2.321, "birefringence": 0.777, "lowest_optical_vibration_at_Γ_in_cm⁻¹": 2, "highest_vibration_at_Γ_without_the_longitudinal_shift_in_cm⁻¹": 287, "highest_vibration_at_Γ_with_the_longitudinal_shift_in_cm⁻¹": 287}, "structure": {"cell": {"a": 7.265, "c": 49.174}, "sites": [["Nb", "18h", 0.1338, 0.8662, 0.4143], ["Br", "6c", 0, 0, 0.2235], ["Br", "6c", 0, 0, 0.3738], ["Br", "18h", 0.166, 0.834, 0.9483], ["Br", "18h", 0.1627, 0.8373, 0.5496]], "relaxed_in": "RPBE", "starting_structure": "a measured one from the Crystallography Open Database"}, "notes_on_the_results": {"notes": ["Electronic permittivity ε∞, with the ions held: 6.51 in the plane of a and b and 3.15 along c, with a mean of 5.39. Well below the gap and above the vibrations, the mean gives a refractive index of 2.321, and the birefringence is 0.777, with the lower index for a field along c. In RPBE, whose gaps are usually too narrow, the least direct gap is only 0.46 eV, so the index and the figures that follow from it may be too large. In our tests r²SCAN's ε∞ was 7% above measurement in GaAs, but 29% in Cu₂O, whose band edge has d states.", "Born charges in e, as means over directions: Nb +2.07 (principal values +0.53, +1.89 and +3.79), Br1 −1.02 (principal values −1.45, −1.45 and −0.17), Br2 −0.06, Br3 −1.22 (principal values −2.91, −0.45 and −0.29), Br4 −0.49 (principal values −1.18, −0.43 and +0.13).", "Static permittivity, with the ions free and the cell held: 9.25 in the plane of a and b and 3.23 along c, with a mean of 7.24. Of the 1.85 that the ions add to the mean, 0.61 comes from the vibration at 158 cm⁻¹ (kinetic energy 86% Br and 14% Nb), 0.55 from that at 184 cm⁻¹ (54% Nb and 46% Br) and 0.29 from that at 141 cm⁻¹ (86% Br and 14% Nb). The lowest vibration that adds 0.1 or more is at 60 cm⁻¹ (99% Br), and adds 0.15. The polar vibrations' mean frequency, weighted by what each adds and taken over inverse squares, is 127 cm⁻¹.", "Optical vibrations at Γ, without the longitudinal shift, run from 2 to 287 cm⁻¹, and number 63. The lowest one's kinetic energy is 70% Br and 30% Nb, and the highest one's 60% Nb and 40% Br. With the field that a long polar wave brings, the polar vibrations reach 286 cm⁻¹ at most, so the highest frequency is still the 287 of one that isn't polar.", "The lowest frequency is too near zero to tell whether the crystal would distort, since for such a vibration a real one under 20 cm⁻¹ can't be told from an imaginary one."], "on_the_method": {"caveats": ["In RPBE, whose gaps are usually too narrow, the least direct gap is only 0.46 eV, so the index and the figures that follow from it may be too large.", "The lowest frequency is too near zero to tell whether the crystal would distort, since for such a vibration a real one under 20 cm⁻¹ can't be told from an imaginary one.", "Its layers, chains or molecules are all but unbound in this functional, so its volume probably depends on where the relaxation stopped."]}}, "run_times": {"this_calculation": ["Our DFT code, RPBE DFPT Γ-point phonons, permittivity and Born charges with their ground state (22 atoms, 50 k-points, 72-point k-mesh for the field's response in a reduced basis, spin-polarised): 56 min on 16 vCPUs (AMD EPYC)."]}}